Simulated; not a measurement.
{"formula": "Ca5Al6O14", "space_group": "Cmc2_1", "property": "elastic stiffness", "method": {"name": "r²SCAN, from the stresses under strains of about 1% with the atoms relaxed, at 0 K", "program": "dft", "known_error": "In our tests of r²SCAN on semiconductors and insulators without moments, the bulk modulus was typically 6% from the measured one (167 crystals), and the shear modulus 4%, mostly too high (57)."}, "notes": ["The constants are the independent ones, in Voigt's notation, with x along a and y in the plane of a and b.", "The first three moduli are a polycrystal's, as Hill's means of Reuss's and Voigt's bounds, and they give the sound speeds and the Debye temperature. The hydrostatic bulk modulus is a single crystal's, in the limit of zero pressure. The minimum conductivity is Cahill's estimate of what vibrations alone would carry in the same solid fully disordered, at high temperature, and isn't the crystal's.", "An elastically stable crystal can still have unstable vibrations.", "The remaining notes are on the crystal's structure and ground state.", "The gap in r²SCAN is typically 20 to 30% too narrow, by our tests."], "structure": {"cell": {"a": 11.264, "b": 10.977, "c": 10.283}, "sites": [["Ca", "4a", 0, 0.0245, 0], ["Ca", "8b", 0.1416, 0.3182, 0.0423], ["Ca", "8b", 0.1586, 0.3936, 0.4917], ["Al", "4a", 0, 0.201, 0.3019], ["Al", "4a", 0, 0.4988, 0.7785], ["Al", "8b", 0.1435, 0.1459, 0.7325], ["Al", "8b", 0.2442, 0.0985, 0.2657], ["O", "4a", 0, 0.1272, 0.6737], ["O", "4a", 0, 0.1987, 0.1329], ["O", "4a", 0, 0.3544, 0.3528], ["O", "4a", 0, 0.4929, 0.1093], ["O", "8b", 0.1271, 0.4358, 0.8562], ["O", "8b", 0.1263, 0.1317, 0.3703], ["O", "8b", 0.1593, 0.1488, 0.9015], ["O", "8b", 0.2152, 0.2767, 0.6656], ["O", "8b", 0.2261, 0.0249, 0.6566]], "relaxed_in": "r²SCAN", "starting_structure": "a measured one from the Crystallography Open Database"}, "values": {"bulk_modulus_GPa": 112, "shear_modulus_GPa": 49.6, "young_modulus_GPa": 130, "poisson_ratio": 0.31, "elastically_stable": true, "elastic_constants_GPa": {"C11": 204, "C12": 74.3, "C13": 67.9, "C22": 209, "C23": 58.6, "C33": 198, "C44": 56.6, "C55": 24.9, "C66": 47.3}, "density_g_per_cm3": 3.06, "hydrostatic_bulk_modulus_GPa": 112, "bulk_modulus_bounds_GPa": [112, 112], "shear_modulus_bounds_GPa": [46.2, 53.1], "universal_anisotropy_index": 0.75, "bulk_over_shear_modulus": 2.26, "young_moduli_along_x_y_z_GPa": [165, 175, 169], "linear_compressibilities_along_x_y_z_per_TPa": [2.77, 2.9, 3.24], "longitudinal_sound_speed_km_per_s": 7.64, "transverse_sound_speed_km_per_s": 4.03, "mean_sound_speed_km_per_s": 4.5, "debye_temperature_K": 574, "minimum_lattice_thermal_conductivity_W_per_m_K": 1.6}, "measured": ["Measured: density 3067 kg/m³ (X-ray density).", "Measured: density 3067 kg/m³, or 3.067 g/cm³ (X-ray density)."], "ground_state": {"method": "r²SCAN", "program": "dft", "energy_above_hull_meV_per_atom": 0, "magnetic_order": "none"}, "run_times": {"this_property": ["r²SCAN relaxation in a fixed cell for the elastic constants, 7 runs (50 atoms, 32 k-points): from 47 s (2 steps) to 3.2 min (6 steps) on 16 vCPUs, summing to 16 min."]}}